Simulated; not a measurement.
{"formula": "Sr2CaScSe4", "space_group": "P2/m", "property": "relaxed structure and formation energy", "method": {"name": "r²SCAN+rVV10", "program": "dft"}, "notes": ["A learned potential took the relaxation's first steps, and DFT finished it. No distortion of lower symmetry was looked for, except any that an order of spins or orbitals brings, so the crystal may be unstable against one.", "The hull is built from a list of measured and predicted phases of these elements, in the same method. Most of those were relaxed by a learned potential and then loosely by DFT, which in a few left the potential's cell as it was.", "In our tests the cohesive energies of 22 transition metals missed by 0.4 eV per atom on average, and a compound carries its elements' errors in proportion.", "The states at the Fermi level are averaged over about 0.1 eV.", "A label such as Sr1 counts that element's sites, in the structure's order.", "Our list of phases has no other structure of this formula, so none was compared."], "caution": "Some of these results are doubtful; see the notes after them.", "values": {"formation_energy_eV_per_atom": -2.177, "energy_above_hull_meV_per_atom": 68, "cohesive_energy_eV_per_atom": 4.82, "band_gap_eV": 0.0, "states_at_fermi_level_per_eV_per_atom": 0.31, "unenhanced_sommerfeld_coefficient_mJ_per_K2_per_mol_of_atoms": 0.74, "density_g_per_cm3": 4.58, "volume_Å3_per_atom": 26.09, "magnetic_order": "ferromagnetic", "kind_of_order_is_decided_in_this_method": false, "net_moment_μB_per_formula_unit": 0.17, "dimensions_of_bonding": 3, "is_polar": false, "nearest_neighbours_Å": {"Sc–Se": 2.82, "Ca–Se": 2.91, "Sr–Se": 3.03}, "neighbours": {"Sr1": "6 Se (4 at 3.10 and 2 at 3.12 Å) [SrSe₆ octahedron, angles 84 to 96°]", "Sr2": "6 Se at 3.03 Å [SrSe₆ octahedron, angles 84 to 96°]", "Ca": "6 Se (4 at 2.91 and 2 at 2.92 Å) [CaSe₆ octahedron, angles 85 to 95°]", "Sc": "6 Se (2 at 2.82 and 4 at 2.83 Å) [ScSe₆ octahedron, angles 85 to 95°]", "Se1": "1 Sc at 2.82 Å, 2 Ca at 2.91 Å and 3 Sr (2 at 3.03 and 1 at 3.12 Å)", "Se2": "2 Sc at 2.83 Å, 1 Ca at 2.92 Å and 3 Sr (1 at 3.03 and 2 at 3.10 Å)"}, "lowest_mixture_of_other_formulas": [{"formula": "SrSe", "space_group": "Fm-3m", "share_of_atoms": 0.5, "formation_energy_eV_per_atom": -2.388, "structure_is_from": "the Materials Project"}, {"formula": "CaSe", "space_group": "Fm-3m", "share_of_atoms": 0.25, "formation_energy_eV_per_atom": -2.337, "structure_is_from": "the Materials Project"}, {"formula": "ScSe", "space_group": "P6_3/mmc", "share_of_atoms": 0.25, "formation_energy_eV_per_atom": -1.866, "structure_is_by_analogy": true}], "energy_above_that_mixture_meV_per_atom": 68}, "structure": {"cell": {"a": 7.253, "b": 4.17, "c": 7.306, "beta": 109.18}, "sites": [["Sr", "1a", 0, 0, 0], ["Sr", "1e", 0.5, 0.5, 0], ["Ca", "1f", 0, 0.5, 0.5], ["Sc", "1g", 0.5, 0, 0.5], ["Se", "2m", 0.2534, 0, 0.7281], ["Se", "2n", 0.268, 0.5, 0.2768]], "relaxed_in": "r²SCAN+rVV10", "before_relaxation": {"source": "a calculated one from the Alexandria database", "space_group": "P2/m", "cell": {"a": 7.318, "b": 4.207, "c": 7.366, "beta": 109.15}, "sites": [["Sr", "1a", 0, 0, 0], ["Sr", "1e", 0.5, 0.5, 0], ["Ca", "1f", 0, 0.5, 0.5], ["Sc", "1g", 0.5, 0, 0.5], ["Se", "2m", 0.2538, 0, 0.7278], ["Se", "2n", 0.2688, 0.5, 0.2774]]}}, "notes_on_the_results": {"notes": ["Its moments are too faint for the states to be ranked, so the kind of order isn't decided.", "Through its 6 Se, Sr1 shares edges with 6 Sr, 4 Ca and 2 Sc, and corners with 6 Sc. Through its 6 Se, Sr2 shares edges with 6 Sr, 2 Ca and 4 Sc, and corners with 6 Ca. Through its 6 Se, Ca shares edges with 6 Sr, 2 Ca and 4 Sc, and corners with 6 Sr. Through its 6 Se, Sc shares edges with 6 Sr, 4 Ca and 2 Sc, and corners with 6 Sr.", "The formation energy is relative to fcc Sr (ferromagnetic in r²SCAN+rVV10, unlike the real metal; the moments lower that metal by about 8 meV per Sr atom), fcc Ca, hcp Sc (ferromagnetic in r²SCAN+rVV10, unlike the real metal; the moments lower that metal by about 40 meV per Sc atom) and trigonal Se.", "The ScSe in the mixture lies 33 meV per atom below a measured form, which is in space group Fm-3m (COD 1537916).", "DFT often gives a metal weak moments that the real one lacks, so this one's may not be real."], "on_the_method": {"known_error": "On compounds with a large volume per atom in our tests, it missed measured formation enthalpies by 0.06 eV per atom and volumes by 1.7% on average. Its competing phases and elements may have used any of our builds. Put on one zero, their energies agreed within 0.13 meV per atom in nine of ten, but about one magnetic run in fifty ended in another state."}}, "run_times": {"relaxation_and_ground_state": ["The learned potential PET-MAD, first guess at the structure, which DFT may not use (8 atoms): 12 s on 4 vCPUs (Intel Xeon).", "r²SCAN+rVV10 single point, 2 runs (8 atoms): 14 s (144 k-points, light settings) and 15 s (48 k-points, spin-polarised) on 4 vCPUs (AMD EPYC).", "r²SCAN+rVV10 single point, 10 runs (spin-polarised): from 5 s (8 atoms, 144 k-points, light settings) to 17 s (8 atoms, 420 k-points) on 16 vCPUs (AMD EPYC), summing to 1.7 min.", "r²SCAN+rVV10 relaxation (8 atoms, 200 k-points, spin-polarised, 5 steps): 20 s on 16 vCPUs (AMD EPYC).", "r²SCAN+rVV10 single point with band energies (8 atoms, 420 k-points, bands at 299 k-points, spin-polarised): 27 s on 16 vCPUs (AMD EPYC).", "Together these used 43 vCPU-minutes."]}}